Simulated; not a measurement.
{"formula": "AgInTe2", "space_group": "I-42d", "property": "point defect", "of": {"defect": "In vacancy"}, "method": {"name": "HSE06 supercell at one k-point, with the atoms held where r²SCAN+rVV10 left them after a search in PBEsol, and corrected for its size", "program": "VASP 6.6.1, with our DFT code for the band gap and the permittivities, and pydefect 0.10.1 for the correction", "known_error": "This sort of defect wasn't checked systematically, but donors' levels deeper than 0.1 eV were 0.3 eV from measured ones on average, and anion vacancies' 0.5 eV."}, "notes": ["Charges from +1 to −3 were calculated, in a supercell of 48 atoms whose images lie 12.1 Å apart. There, at one mean-value k-point, away from Γ, VASP relaxed 27 defect structures with PBEsol, and then, with r²SCAN+rVV10, the best at each charge that the defect held. A relaxation stops, often at its first step in the second functional, once it is predicted to gain under 4 meV more in the first or 8 meV in the second, and that gain is counted. One that runs out of steps may have up to 50 meV left. The size correction (after Kumagai and Oba) uses a static permittivity of 11.9 to 12.6 by axis.", "The remaining notes are on the crystal's structure and ground state.", "r²SCAN+rVV10 puts Cu's and Ag's filled d levels too high, so such a compound's gap is typically 0.6 to 1.1 eV too narrow, and can close.", "With spin–orbit coupling a gap in r²SCAN+rVV10 is usually too narrow, so it needn't be nearer the real one than the gap without."], "caution": "Some of these results are doubtful; see the notes after them.", "structure": {"cell": {"a": 6.476, "c": 12.758}, "sites": [["Ag", "4a", 0, 0, 0], ["In", "4b", 0, 0, 0.5], ["Te", "8d", 0.2457, 0.25, 0.125]], "relaxed_in": "r²SCAN+rVV10", "starting_structure": "a measured one from the Crystallography Open Database"}, "values": {"host_band_gap_eV": 0.99, "stable_charges": [0, -1, -3], "further_charges_may_be_stable": true, "transition_levels": [{"charges": "0/-1", "above_valence_band_eV": null, "below_conduction_band_eV": null}, {"charges": "-1/-3", "above_valence_band_eV": 0.79, "below_conduction_band_eV": 0.2}]}, "ground_state": {"method": "r²SCAN+rVV10", "program": "our DFT code", "energy_above_hull_meV_per_atom": 0, "magnetic_order": "none"}, "notes_on_the_results": {"notes": ["VASP then ran HSE06 on five of the defect's structures and on the perfect cell, with the atoms held. Those are the states that were stable in r²SCAN or might become so, and the hybrid hasn't tested any other charge. The valence-band top is the perfect cell's highest level, moved by r²SCAN's step from its k-point to the true top, and the gap of 1.0 eV is HSE06's by our DFT code. These values leave out spin–orbit coupling, which narrows the ground state's gap by 0.19 eV.", "A carrier that is widely spread in r²SCAN isn't shown to be localised in the hybrid. In so small a cell its exchange with itself and the size correction then make its level too deep, so that isn't settled. In our tests such acceptors came out 0.15 to 0.35 eV deeper than measured.", "As the Fermi level rises through the gap, the defect's charge goes from 0 to −1, then −3. (0/−1) isn't settled, and came out 0.18 eV above the valence-band top and 0.81 eV below the conduction-band bottom. (−1/−3) lies 0.79 eV above the valence-band top and 0.20 eV below the conduction-band bottom. It takes more than one electron at once, but there the charge −2 lies 0.02 eV higher, so near that a negative U isn't shown. No positive state was found to be stable in the gap (though the crossing (+1/0) lies only 0.26 eV inside the valence band).", "Counting from the valence-band top, the study from r²SCAN+rVV10's energies, in the same gap, has (0/−1) at 0.03 eV; (−1/−3) at 0.65 eV.", "At a charge of −3, its 4 nearest Te (at first 2.81 Å away) move about 0.35 Å inwards. At a charge of −1, its 4 nearest Te (at first 2.81 Å away) move by 0.3 to 0.8 Å inwards, and two Te have formed a bond of 2.89 Å. At a charge of 0, with one unpaired electron and 35% of the atoms' spin on one Te, its 4 nearest Te (at first 2.81 Å away) move by 0.2 to 0.8 Å inwards, and two Te have formed a bond of 2.89 Å.", "At a charge of −1 or above, the vacancy's holes can bond the anions around it in many ways. So further starting structures brought those anions together, or moved one towards the empty site. The most promising new structures, if any, were also relaxed in r²SCAN+rVV10, and count where it finds them clearly lower. A still lower one isn't ruled out. That near the conduction-band bottom, and at so high a charge, (−1/−3) may not lie in the gap at all, given the error of the correction for the cell's size.", "The study in r²SCAN has these doubts, which the hybrid hasn't tested. With the Fermi level at the conduction-band bottom, Ag on In's site and a distant vacancy of Ag together cost 0.9 eV less, so there this vacancy may turn into such a pair."]}, "run_times": {"this_property": ["Our DFT code, r²SCAN single point, 2 runs (8 atoms): 7 s (32 k-points) and 9 s (147 k-points) on 4 vCPUs (Intel Xeon 6975P-C).", "Our DFT code, r²SCAN single point with band energies, 3 runs (8 atoms): from 8 s (5×5×5 k-mesh, bands at 3 k-points) to 17 s (5×5×5 k-mesh, bands at 61 k-points) on 4 vCPUs, summing to 37 s.", "Our DFT code, HSE06 single point, 2 runs (8 atoms, 75 k-points): 43 to 45 s each on 16 vCPUs (AMD EPYC).", "Our DFT code, r²SCAN DFPT Γ-point phonons, permittivity and Born charges with their ground state (8 atoms, 147 k-points, further k-points of its own for the field's response): 68 s on 16 vCPUs (AMD EPYC).", "pydefect, finite-size charge corrections, 35 runs: 1 to 4 s each on 4 vCPUs, summing to 75 s.", "Its runs, timed or not, include those on the perfect crystal, and the semilocal search for the defect's structures."]}}